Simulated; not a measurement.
{"formula": "Sc(NH3)Br3", "space_group": "P-1", "property": "effective masses", "method": {"name": "r²SCAN+rVV10 without spin–orbit coupling or phonons, as the bare bands' conductivity masses, averaged over each edge's carriers at 300 K", "program": "The DFT code and BoltzTraP2 26.3.1"}, "notes": ["A carrier's mass is the harmonic mean over directions.", "The distance to the next band is the least at one k-point, among the states within 0.1 eV of the edge.", "Coordinates of k are in the reciprocal axes of the conventional cell.", "The remaining notes are on the crystal's structure and ground state.", "The gap in r²SCAN+rVV10 is typically 20 to 30% too narrow, by our tests."], "caution": "Some of these results are doubtful; see the notes after them.", "structure": {"cell": {"a": 7.326, "b": 9.465, "c": 9.513, "alpha": 73.16, "beta": 77.44, "gamma": 79.06}, "sites": [["Sc", "2i", 0.0772, 0.1958, 0.4417], ["Sc", "2i", 0.4002, 0.3083, 0.0535], ["N", "2i", 0.2627, 0.2912, 0.5396], ["N", "2i", 0.3142, 0.794, 0.0412], ["H", "2i", 0.2057, 0.7702, 0.0044], ["H", "2i", 0.2331, 0.2671, 0.6535], ["H", "2i", 0.2498, 0.405, 0.5028], ["H", "2i", 0.2863, 0.7586, 0.1551], ["H", "2i", 0.3012, 0.9078, 0.0158], ["H", "2i", 0.4026, 0.254, 0.5135], ["Br", "2i", 0.0853, 0.4276, 0.2049], ["Br", "2i", 0.0973, 0.9586, 0.6728], ["Br", "2i", 0.2295, 0.6797, 0.4334], ["Br", "2i", 0.2245, 0.1845, 0.928], ["Br", "2i", 0.4051, 0.0799, 0.2937], ["Br", "2i", 0.4108, 0.5487, 0.8262]], "relaxed_in": "r²SCAN+rVV10", "starting_structure": "a measured one from the Crystallography Open Database"}, "values": {"electron_mass_mₑ": 6.6, "electron_masses_by_direction_mₑ": {"at 16° from [11−1]": 3.6, "at 11° from [1−1−1]": 11, "at 22° from a": 12}, "electron_density_of_states_mass_mₑ": 7.0, "effective_density_of_conduction_states_at_300_K_per_cm3": 4.7e+20, "conduction_bottom_at": "near k = (−0.13, 0.1, 0.11)", "distance_to_the_next_conduction_band_eV": 0.0, "hole_mass_mₑ": 1.5, "hole_masses_by_direction_mₑ": {"at 5° from a": 0.61, "at 7° from [01−1]": 2.9, "at 13° from [1−1−1]": 23}, "hole_density_of_states_mass_mₑ": 3.0, "effective_density_of_valence_states_at_300_K_per_cm3": 1.3e+20, "valence_top_at": "Γ", "distance_to_the_next_valence_band_eV": 0.03}, "ground_state": {"method": "r²SCAN+rVV10", "program": "dft", "energy_above_hull_meV_per_atom": 0, "magnetic_order": "none"}, "notes_on_the_results": {"on_the_method": {"known_error": "We have no test on bands as narrow as its electrons', whose masses depend strongly on the functional, and whose real carriers often hop as small polarons, while in our tests the holes' masses of nine semiconductors were 13% off HSE06's."}}, "run_times": {"this_property": ["r²SCAN+rVV10 single point with band energies, 6 runs (32 atoms, 18 k-points): from 8 s (bands at 1 k-point) to 41 s (bands at 320 k-points) on 16 vCPUs (AMD EPYC), summing to 2.7 min.", "BoltzTraP2, band interpolation and Boltzmann transport (32 atoms, 16 bands, 574 irreducible k-points): 6 s on 4 vCPUs (AMD EPYC).", "Together these used 44 vCPU-minutes."]}}